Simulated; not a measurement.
{"formula": "YCu2Si2", "space_group": "I4/mmm", "property": "vacancy", "of": {"defect": "Cu vacancy", "charge": 0}, "method": {"name": "r²SCAN supercell, relaxed in a fixed cell", "program": "dft", "known_error": "In 25 pure metals the vacancy's energy was 0.3 eV from the measured one on average and up to 1.1 eV off; no alloy or metallic compound was checked, and of magnetic compounds only two oxides, whose O vacancies were 0.3 and 0.9 eV too high."}, "notes": ["It is in a supercell of 60 atoms that repeats every 9.9 Å.", "In the compound the chemical potential of Cu is at most its element's, and wherever it is lower, the vacancy costs less by as much."], "values": {"formation_energy_with_its_atom_put_in_its_element_eV": 1.28, "the_same_with_no_atom_moved_eV": 1.39, "element_as": "fcc Cu (space group Fm-3m)", "change_of_net_moment_muB": 0.0}, "structure": {"cell": {"a": 3.963, "c": 9.922}, "sites": [["Y", "2a", 0, 0, 0], ["Cu", "4d", 0, 0.5, 0.25], ["Si", "4e", 0, 0, 0.3816]], "relaxed_in": "r²SCAN", "starting_structure": "a calculated one from the Materials Project"}, "ground_state": {"method": "r²SCAN", "program": "dft", "energy_above_hull_meV_per_atom": 0, "magnetic_order": "none"}, "notes_on_the_results": {"notes": ["Relaxing moves the nearest atoms: 4 Si by 0.09 Å inwards; 4 Cu by 0.01 Å outwards.", "A learned potential (PET-OMat) gave DFT its first guess, and found no other low minimum by pushing the atoms around this vacancy."]}, "run_times": {"this_property": ["The learned potential PET-OMat, relaxations of a supercell with a vacancy (59 atoms, 1 defect position): 22 s on 16 vCPUs (Intel Xeon).", "r²SCAN relaxation in a fixed cell, 2 runs (16 k-points, 4 steps): 26 s (59 atoms) and 29 s (60 atoms) on 16 vCPUs (AMD EPYC).", "r²SCAN single point, 4 runs (59 atoms): from 17 s (16 k-points) to 1.7 min (144 k-points) on 16 vCPUs (AMD EPYC), summing to 3.3 min.", "r²SCAN single point, 2 runs (5 atoms): 7 s (192 k-points) and 13 s (1,728 k-points) on 4 vCPUs (Intel Xeon).", "Together these used 75 vCPU-minutes.", "Its runs, timed or not, include those on the perfect crystal, but not any shared ones behind its element's energy."]}}